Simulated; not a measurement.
{"formula": "Rb3BiCl6", "space_group": "P2_1/c", "property": "pair of antisites", "of": {"defect": "Bi and Rb on each other's sites", "charge": 0}, "method": {"name": "r²SCAN+rVV10 supercell, relaxed in a fixed cell", "program": "dft", "known_error": "It wasn't checked against measurement; in our tests larger cells changed it by up to 0.52 eV, and may change it by more where the two atoms aren't neighbours or leave their sites."}, "notes": ["Only the neutral defect was calculated, though in a crystal with a gap a charged one may cost less.", "An element's sites are numbered in the order in which the structure lists them.", "The values leave out spin–orbit coupling.", "The remaining notes are on the crystal's structure and ground state.", "Without spin–orbit coupling, the gap in r²SCAN+rVV10 of a compound of Pb, Bi or Po can be far wider than the real one, as it is in PbTe and Bi₂Te₃.", "With spin–orbit coupling a gap in r²SCAN+rVV10 is usually too narrow, so it needn't be nearer the real one than the gap without."], "structure": {"cell": {"a": 7.533, "b": 8.278, "c": 12.914, "beta": 122.96}, "sites": [["Rb", "2a", 0, 0, 0], ["Rb", "4e", 0.2103, 0.0832, 0.7446], ["Bi", "2d", 0.5, 0, 0.5], ["Cl", "4e", 0.1526, 0.1703, 0.4479], ["Cl", "4e", 0.2668, 0.7225, 0.4254], ["Cl", "4e", 0.403, 0.058, 0.2684]], "relaxed_in": "r²SCAN+rVV10", "starting_structure": "a calculated one from the Open Quantum Materials Database"}, "values": {"energy_to_exchange_two_nearby_atoms_eV": null}, "ground_state": {"method": "r²SCAN+rVV10", "program": "dft", "energy_above_hull_meV_per_atom": 20, "magnetic_order": "none"}, "notes_on_the_results": {"notes": ["Its energy isn't settled. Of the 37 atoms over 5.0 Å away, it moves 12 by more than the 0.5 Å that is allowed. The largest such move is Rb's 1.05 Å, so the supercell may be too small for it, or the crystal unstable. In a supercell of 60 atoms that repeats every 11.2 Å, the calculation gave 1.34 eV for the exchange of Bi–Rb2 (4.44 Å). The swap is set against the supercell relaxed without it, which lies 0.17 eV under the undistorted crystal. A lone swap's energy in this crystal may be very different, so nothing here counts as a value. A learned potential (PET-OMat) gave DFT its first guess.", "The remaining notes are on the crystal's structure and ground state.", "The crystal lies 20 meV per atom above another structure of this formula, one built by analogy with a form of Rb₃TlCl₆, in space group P2_1/c too but with its atoms arranged differently."]}, "run_times": {"this_property": ["The learned potential PET-OMat, relaxations of a supercell with an antisite pair (60 atoms, 5 defect positions): 2.4 min on 16 vCPUs (AMD EPYC).", "r²SCAN+rVV10 relaxation in a fixed cell, 8 runs (60 atoms, 4 k-points): from 61 s to 99 s (both of those: 10 steps) on 16 vCPUs (Intel Xeon), summing to 9.9 min.", "r²SCAN+rVV10 single point, 18 runs: from 16 s (20 atoms, 36 k-points) to 84 s (60 atoms, 4 k-points, spin-polarised) on 16 vCPUs, summing to 14 min.", "r²SCAN+rVV10 single point (20 atoms, 12 k-points): 21 s on 4 vCPUs (Intel Xeon).", "Together these used 7.1 vCPU-hours.", "Its runs, timed or not, include those on the perfect crystal."]}}